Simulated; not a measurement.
{"formula": "RbAmTe4", "space_group": "P4/nbm", "property": "electric field gradients and quadrupole couplings", "method": {"name": "r²SCAN+rVV10", "program": "dft", "known_error": "In our tests on 74 crystals, none a known magnet or with a U, 83 quadrupole couplings lay typically 10% from the measured ones, but small ones can be far off, and in four salts with nearly degenerate d orbitals Fe's Mössbauer splittings were mostly 1.6 to 3 times too large."}, "notes": ["The gradients are for atoms at rest. Vzz is the tensor's principal value of largest size. A coupling is the size of eQVzz/h, for the isotope's tabulated quadrupole moment Q (Stone, IAEA, INDC(NDS)-0833, 2021).", "Spin–orbit coupling is left out, which can move the gradients at and beside Am and Te. In our tests it moved some heavy elements' by next to nothing, and Bi's in Bi₂Se₃ by over half.", "The gradients are those of the magnetic state, whose order, uneven filling of the orbitals or slight distortion can give a site a gradient or an asymmetry that the structure's symmetry forbids. Where it makes a site's atoms differ, the largest is given. An NQR line leaves out the hyperfine field of that order, which would split it.", "The remaining notes are on the crystal's structure and ground state.", "Nearly all the compounds of Am from which the hull is built are copies of like elements' compounds, so a missing competing phase is likelier than usual.", "A partly filled 5f shell has several states in r²SCAN, and a calculation can end in one that is up to 0.1 eV per atom above the lowest, with another gap and another ranking of the magnetic orders. In our tests, r²SCAN's volumes for metals with moments on americium ran from 4 to 15% too large. In our tests against measurement, r²SCAN bound trivalent americium too weakly, by about 0.8 eV for each Am atom, and tetravalent by 0.4. So it can make americium divalent where it really isn't.", "The ground state's moments on americium are the spins alone, without the orbital moments that spin–orbit coupling brings. In trivalent americium, the usual kind, the orbital moment cancels the spin, so americium may really have no moment.", "DFT can miss strong correlation in the 5f bands of americium, so the real states at the Fermi level may be quite different.", "r²SCAN+rVV10 can give a metal moments that are too large, or that the real one lacks, and can choose the wrong order."], "caution": "Some of these results are doubtful; see the notes after them.", "values": {"sites": {"Rb": {"Vzz_1e21_V_per_m2": -2.18, "asymmetry": 0.0, "Vzz_axis": "along c", "isotope": "87Rb", "quadrupole_coupling_size_MHz": 7.03, "highest_NQR_line_MHz": 3.52}, "Am": {"Vzz_1e21_V_per_m2": null}, "Te": {"Vzz_1e21_V_per_m2": 65.8, "asymmetry": 0.49}}}, "structure": {"origin_choice": 2, "cell": {"a": 6.822, "c": 9.26}, "sites": [["Rb", "2a", 0.25, 0.25, 0], ["Am", "2b", 0.25, 0.25, 0.5], ["Te", "8m", 0.1053, 0.8947, 0.2886]], "relaxed_in": "r²SCAN+rVV10", "starting_structure": "a guess, made by putting other elements into another crystal's structure, with its cell estimated from like compounds, by learned potentials and a fit to DFT's volumes"}, "ground_state": {"method": "r²SCAN+rVV10", "program": "dft", "energy_above_hull_meV_per_atom": 4, "magnetic_order": "ferromagnetic", "kind_of_order_is_decided_in_this_method": false}, "notes_on_the_results": {"notes": ["In 10²¹ V/m², Vzz comes out as +1.38 (asymmetry 0.01) at Am. That isn't given as a value, since the f shell may be partly filled, and this calculation can't be relied on for which of its orbitals are filled.", "At Te, a coarser mesh of k-points may change the gradient by up to a quarter, or by 0.04 × 10²¹ V/m² where it is small.", "The remaining notes are on the crystal's structure and ground state.", "The magnetic order is undecided, since the lowest states are too close to rank with confidence.", "Spin–orbit coupling takes the ground state's density of states at the Fermi level from 0.47 to 0.81 per eV per atom. So large a change may come from a sharp peak, and is then unreliable."]}, "run_times": {"this_property": ["r²SCAN+rVV10 single point with electric field gradients, 2 runs (12 atoms, spin-polarised): 1.9 min (500 k-points) and 2.0 min (200 k-points) on 16 vCPUs (Intel Xeon)."]}}